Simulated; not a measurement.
{"formula": "Sr2MgGa3Ge4", "space_group": "P-4m2", "property": "Bader charges", "method": {"name": "r²SCAN, with Bader's analysis of the density", "program": "our DFT code", "known_error": "In our tests on over 100 crystals, our DFT code's and VASP's mean charges of an element differed by 0.01 e in the median, and by about 0.3 e at most, in perchlorates, where our DFT code's match a calculation with all the electrons."}, "notes": ["Sites are numbered by element in the order of the structure's list, and are given only where an element's atoms differ by 0.05 e or more.", "A Bader charge is not an oxidation state: in a salt it's usually smaller, and in an alloy it also counts how the atoms share the space.", "Our own script averages the atoms' charges, and gives any maximum of the density on a bond between two like atoms of a non-metal or metalloid to those atoms.", "Electrons between the atoms, as in an electride, count as an atom's unless the density has a maximum there."], "structure": {"cell": {"a": 4.669, "c": 10.203}, "sites": [["Sr", "2g", 0, 0.5, 0.2619], ["Mg", "1a", 0, 0, 0], ["Ga", "1b", 0.5, 0.5, 0], ["Ga", "2g", 0, 0.5, 0.6168], ["Ge", "1c", 0.5, 0.5, 0.5], ["Ge", "1d", 0, 0, 0.5], ["Ge", "2g", 0, 0.5, 0.8648]], "relaxed_in": "r²SCAN", "starting_structure": "a calculated one from the Alexandria database"}, "values": {"mean_charges_e": {"Sr": 1.4, "Mg": 1.5, "Ga": -0.02, "Ge": -1.06}, "charges_of_unlike_sites_e": {"Ga1": -0.11, "Ga2": 0.03, "Ge1": -0.63, "Ge2": -0.65, "Ge3": -1.48}, "mean_basin_volumes_Å3": {"Sr": 20.1, "Mg": 7.4, "Ga": 19.9, "Ge": 28.7}}, "ground_state": {"method": "r²SCAN", "program": "our DFT code", "energy_above_hull_meV_per_atom": 78, "magnetic_order": "none"}, "run_times": {"this_property": ["Our DFT code, r²SCAN single point with Bader charges (10 atoms, 384 k-points): 43 s on 4 vCPUs (AMD EPYC)."]}}